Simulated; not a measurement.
{"formula": "RbFeCl4", "space_group": "Pnma", "property": "dielectric response", "method": {"name": "r²SCAN+U+rVV10 (U = 2.5 eV on Fe) finite displacements for the vibrations and the Born charges, by forces and Berry phases, and HSE06 perturbation theory for the electronic permittivity, at 0 K, in its magnetic order", "program": "dft", "known_error": "In our tests of this method on magnetic insulators in which HSE06 gave a value, most of them with a U, the electronic permittivity was typically 5% from the measured one (12 crystals, whose mean errors reached 10%), and the static one typically 7% (15, many measured at room temperature, whose mean errors reached 21%)."}, "notes": ["Perturbation theory here doesn't take r²SCAN with spin, so the electronic permittivity is HSE06's, on the same structure.", "The indices and the reflectance, at normal incidence, hold well below the gap and above the vibrations, and the polarisability is by Clausius and Mossotti's relation. A single permittivity is a mean over directions, and the single index and the reflectance follow from the mean electronic permittivity. The principal indices are listed lowest first, and the birefringence is their spread.", "Tensors have x along a and y in the plane of a and b, and a Born tensor is that of the atom at its site's listed position, with a row for each direction of the field. An element's sites are numbered in the structure's order.", "The listed frequencies are harmonic, at Γ and transverse, with each degenerate set given once, and a negative one is imaginary. Stability away from Γ wasn't calculated.", "The remaining notes are on the crystal's structure and ground state.", "In our tests on five chlorides and bromides, the gap in r²SCAN with a U was up to 1.5 eV too narrow.", "r²SCAN+U+rVV10 can choose the wrong magnetic order, or give one to a crystal that really has none."], "values": {"static_permittivity": null, "electronic_permittivity": 2.74, "ionic_permittivity": null, "refractive_index": 1.66, "principal_refractive_indices": [1.653, 1.655, 1.661], "birefringence": 0.009, "reflectance_below_the_gap": 0.061, "electronic_polarisability_Å3_per_formula_unit": 15.7, "static_permittivity_tensor": null, "electronic_permittivity_tensor": [[2.74, 0, 0], [0, 2.76, 0], [0, 0, 2.73]], "born_charges_e": [{"site": "Rb", "mean": 1.31, "tensor": [[1.37, 0, -0.15], [0, 1.29, 0], [-0.15, 0, 1.25]]}, {"site": "Fe", "mean": 2.31, "tensor": [[2.3, 0, 0.13], [0, 2.37, 0], [-0.06, 0, 2.25]]}, {"site": "Cl1", "mean": -0.87, "tensor": [[-1.17, 0, 0.44], [0, -0.54, 0], [0.56, 0, -0.91]]}, {"site": "Cl2", "mean": -0.9, "tensor": [[-1.35, 0, 0.62], [0, -0.49, 0], [0.58, 0, -0.86]]}, {"site": "Cl3", "mean": -0.92, "tensor": [[-0.58, 0, -0.04], [-0.02, -1.32, 0.56], [0.01, 0.52, -0.87]]}], "infrared_active_frequencies_cm-1": [-24, 15, 23, 46, 54, 60, 63, 72, 74, 83, 95, 105, 112, 113, 126, 134, 138, 147, 147, 336, 343, 373, 380, 388, 394, 408], "permittivity_that_each_adds": null, "other_optical_frequencies_cm-1": [-19, -16, -2, 22, 32, 33, 36, 37, 43, 44, 50, 52, 59, 60, 62, 63, 65, 66, 71, 77, 89, 93, 108, 110, 114, 118, 119, 127, 136, 138, 139, 142, 145, 153, 337, 341, 373, 379, 382, 383, 392, 393, 405], "highest_polar_longitudinal_frequency_cm-1": 418}, "structure": {"cell": {"a": 10.958, "b": 7.025, "c": 9.267}, "sites": [["Rb", "4c", 0.1848, 0.25, 0.1882], ["Fe", "4c", 0.0682, 0.25, 0.6886], ["Cl", "4c", 0.2364, 0.25, 0.5585], ["Cl", "4c", 0.4005, 0.25, 0.9421], ["Cl", "8d", 0.0739, -0.0021, 0.8303]], "relaxed_in": "r²SCAN+U+rVV10 (U = 2.5 eV on Fe)", "starting_structure": "a measured one from the Crystallography Open Database"}, "ground_state": {"method": "r²SCAN+U+rVV10", "program": "dft", "energy_above_hull_meV_per_atom": 0, "magnetic_order": "antiferromagnetic"}, "notes_on_the_results": {"notes": ["The static permittivity is too unsure to count as a result. A vibration at Γ is imaginary, at 24i cm⁻¹, so in r²SCAN+U+rVV10 the crystal would distort, unless zero-point motion or heat holds it. The ions' response holds only at a minimum. Moving the atoms along the vibration at 24i cm⁻¹ would lower the space group to Pna2_1. From the electrons and the real vibrations alone, the static permittivity would be 8.42 along a, 5.29 along b and 8.61 along c, with a mean of 7.44. That leaves out a polar vibration that came out imaginary or at zero, so a real crystal's value may be far higher for a field along that vibration's dipole.", "The lowest optical vibration's kinetic energy is 77% Cl and 22% Rb, and the highest one's 53% Cl and 47% Fe.", "By site, the lowest vibration's kinetic energy is 35% Cl3, 26% Cl2, 22% Rb and 16% Cl1.", "The structure's symmetry forbids piezoelectricity.", "For comparison, the crystal was relaxed again and calculated wholly in PBEsol, with a U of 3.5 eV on Fe, without dispersion forces. Its volume there is 2.7% larger. Its gap on the k-mesh is then 2.25 eV. That gives a mean electronic permittivity of 2.98 and no firm static one, with the lowest vibration at 30i cm⁻¹. That relaxation, and any run in PBEsol with phonons or Berry phases, count in this record's times, but not in its values.", "The remaining notes are on the crystal's structure and ground state.", "An atom of Fe has a shortest bond of 2.20 Å, against 2.04 in the starting structure."]}, "run_times": {"this_property": ["r²SCAN+U+rVV10 finite-difference Γ-point phonons with their ground state (24 atoms, 24 k-points, spin-polarised): 11 min on 16 vCPUs (AMD EPYC).", "r²SCAN+U+rVV10 single point with Berry-phase polarisation, 23 runs (24 atoms, 48 k-points, spin-polarised): 27 to 52 s each on 16 vCPUs (AMD EPYC), summing to 15 min.", "HSE06 single point (24 atoms, 8 k-points, spin-polarised): 72 s on 16 vCPUs (AMD EPYC).", "HSE06 DFPT permittivity and Born charges with their ground state (24 atoms, 8 k-points, further k-points of its own for the field's response, spin-polarised): 8.5 min on 32 vCPUs (AMD EPYC).", "PBEsol+U single point (24 atoms, 16 k-points, spin-polarised): 27 s on 4 vCPUs (AMD EPYC).", "PBEsol+U single point (24 atoms, 60 k-points, spin-polarised): 20 s on 16 vCPUs (AMD EPYC).", "PBEsol+U relaxation (24 atoms, 16 k-points, spin-polarised, 8 steps): 26 s on 16 vCPUs (AMD EPYC).", "PBEsol+U single point with band energies, 2 runs (24 atoms, 60 k-points, spin-polarised): 37 s (bands at 16 k-points) and 47 s (bands at 41 k-points) on 16 vCPUs (AMD EPYC).", "PBEsol+U DFPT Γ-point phonons, permittivity and Born charges with their ground state (24 atoms, 24 k-points, further k-points of its own for the field's response, spin-polarised): 4.3 min on 16 vCPUs (AMD EPYC).", "Together these used 13 vCPU-hours."]}}